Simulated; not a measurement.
{"title": "Dissociative adsorption, on bare Ta(110): CoCp₂ dissociates at its bond to Cp", "sort": "dissociative adsorption", "process": "Steps of this sort occur in chemical vapour and atomic layer deposition. These molecules and this surface are one of many combinations that were calculated for comparison, and need not be a working process.", "equation": "CoCp₂ → Co(C₅H₅)* + C₅H₅*", "notation": "A star marks what is bound to the surface. Cp is cyclopentadienyl.", "surface": "bare Ta(110)", "molecules": ["CoCp₂, bis(cyclopentadienyl)cobalt"], "series": [{"series": "on several surfaces: CoCp₂ dissociates at its bond to Cp", "what_changes": "the surface", "here": "bare Ta(110)"}, {"series": "on bare Ta(110): M(C₅H₅)₂ dissociates at its bond to Cp", "what_changes": "the central atom M", "here": "Co"}], "method": {"slab": "The slab was cut from the bulk crystal, with 4 atomic layers. The lowest 2 are held at the bulk's places. The cell has r²SCAN+rVV10's own lattice constants. For this record DFT relaxed all but the 32 held atoms of the slab's 64 (Ta₆₄), in a periodic cell of 11.41 by 11.41 Å at 109° (1.23 nm²) that is 25 Å high.", "dft": "Plane-wave PAW DFT in our DFT code, with a cutoff of 510 eV (around which the plane waves fade out), a 3×3 mesh of k-points shifted from Γ by 0.5 and 0.5 of a step, Gaussian smearing of 0.2 eV and a dipole correction. Each gas is one molecule in a box, at the same cutoff. Structures were converged on r²SCAN+rVV10's own forces, to 0.03 eV/Å unless a doubt says otherwise, by our optimiser, in which a learned potential only chooses the next point. Each energy is then a single point with a search for lower electronic states, magnetic ones included. The values in rev-vdW-DF2 and RPBE are such single points on r²SCAN+rVV10's structures, and not those methods' own minima or saddles. RPBE has no dispersion term, so can put a state that dispersion binds, as it does a large adsorbed molecule, far too high.", "search": "Paths were searched with the potential PET-MAD (PET-MAD-S 1.6, learned from r²SCAN without spin), with D3(BJ) added. From 6 choices of reacting atoms it relaxed 316 poses with the bonds half made, tried to climb from 36 of them to saddles, and drove the bonds from 30 other starts, and found 3 paths, repeats included. The choices were of these sorts: over one Ta atom; with the molecule's Co brought to a Ta atom bonded to ten Ta, and its C to a Ta atom bonded to ten Ta. A second learned potential made 145 further searches for saddles and relaxed 200 poses of the adsorbed gas. 2 of the lowest paths were then tried in DFT. A path, or another reaction altogether, may exist.", "warnings": "The optimiser's points go through the program's interface for dynamics, which can warn of a trajectory's energy whenever the search jumps to an unrelated structure. A real change of electronic state at a given structure shows against its single point, and is then listed as a doubt."}, "known_errors": ["This sort of step missed our check against measurements. Against 10 barriers from the gas to the dissociation of H₂, CH₄ and NH₃ on elemental metals, derived from experiments, r²SCAN+rVV10 was off by 0.34 eV on average (55% of their mean size), and too low in 9. Of 24 differences over 0.3 eV between those cases, r²SCAN+rVV10 had the right sign in 24, and was off by 0.26 eV (35%) on average. Most of the references are for a rigid face, where ours relaxes. That of H₂ on Ru is on the way in from the gas, where ours is a later saddle. No precursor was checked.", "In 97 random steps of this kind, searched with one potential, a second search with twice the tries found a path more than 0.1 eV lower, or one with no barrier, in 16, where barriers averaged 0.9 eV. Three slower ones hadn't ended, and neither search can find a mechanism that wasn't among its routes.", "On our structures, mostly of non-metals, VASP's single points repeated 133 of r²SCAN+rVV10's barriers to 0.008 eV on average (1% of their mean size), and 159 reaction energies to 0.012 eV (1%). A finer k-mesh moved such values by under 0.01 eV on average (under 1%), and by 0.17 eV at most.", "Energies are electronic ones, extrapolated to no smearing, with no zero-point, thermal or entropy terms and no spin–orbit coupling. They hold for this slab and coverage, and the slab's size wasn't varied for this case."], "reacting_bonds": {"where_the_product's_search_began": "over one Ta atom", "bonds_to_break": ["Co65–C66", "Co65–C67", "Co65–C68", "Co65–C69", "Co65–C70"], "pairs_that_the_search_drew_together": ["Co65–Ta50", "C66–Ta50"]}, "outcome": "No path for this step was found, so the barrier is unknown. One search ended thus: “The search hadn't ended after 173 DFT calculations.” The product is the lowest that a separate search with the potential found, relaxed by DFT.", "values": [{"quantity": "barrier", "definition": "No path was found.", "eV": null}, {"quantity": "adsorption energy", "definition": "The energy of the adsorbed complex less that of the reactants apart. In that state a ligand has largely left its centre, so the gas isn't merely adsorbed. Only places near the reacting sites were searched.", "eV": null, "withheld_because": ["In the adsorbed complex, Co65–C76, Co65–C77, Co65–C79 and Co65–C80 parted, so that isn't a state of the whole gas."]}, {"quantity": "reaction energy", "definition": "The energy of the surface after the step less that of the reactants apart. It's negative where the step releases energy.", "eV": {"r²SCAN+rVV10": -5.35, "rev-vdW-DF2": -4.84, "RPBE": -2.96}, "agreement": "The slab's 2 methods with dispersion agree on the sign, and span 0.51 eV, or 10% of r²SCAN+rVV10's value. RPBE, without dispersion, has the same sign as r²SCAN+rVV10."}], "notes": ["In rev-vdW-DF2 the atoms' moments differ much from r²SCAN+rVV10's in the adsorbed complex.", "In RPBE the atoms' moments differ much from r²SCAN+rVV10's in the adsorbed complex."], "states": {"about": "All of these are r²SCAN+rVV10's, unless a key names another method. An atom's number is its place in the cell, and a bonded neighbour is any atom within about 1.3 times the sum of the covalent radii, which at a saddle can be a mere contact. Energies count from the surface before the step, with any arriving gas far away. Stiff vibrations are the harmonic ones above 1300 cm⁻¹, of the atoms around the reacting bonds alone. Atoms' moments are Hirshfeld's. Where a molecule has no bound empty level, its LUMO is a state of its box. A d band's centre is taken from 10 eV below the Fermi level to 5 eV above. The dipole is the whole cell's, and is positive where its positive end is on top.", "in_order": [{"state": "the surface before the step", "is": "a minimum", "bonded_neighbours_Å": {"Ta50": "10 Ta at 2.78 to 3.30"}, "bader_charges_e": {"Ta50": -0.13}, "work_function_eV": 4.98, "d_band_centres_from_the_fermi_level_eV": {"Ta50": 0.65}, "dipole_e_Å": 0.04}, {"state": "the arriving gas", "is": "a molecule of CoC₁₀H₁₀", "lengths_Å": {"Co65–C66": 2.12, "Co65–C67": 2.06, "Co65–C68": 2.12, "Co65–C69": 2.09, "Co65–C70": 2.07}, "bonded_neighbours_Å": {"Co65": "10 C at 2.06 to 2.12", "C66": "H71 1.08, C70 1.41, C67 1.43, Co65 2.12", "C67": "H72 1.08, C66 1.43, C68 1.43, Co65 2.06", "C68": "H73 1.08, C69 1.41, C67 1.43, Co65 2.12", "C69": "H74 1.08, C68 1.41, C70 1.44, Co65 2.09", "C70": "H75 1.08, C66 1.41, C69 1.44, Co65 2.07"}, "bader_charges_e": {"Co65": 0.79, "C66": -0.1, "C67": -0.14, "C68": -0.1, "C69": -0.12, "C70": -0.13}, "moments_muB": {"molecule": 1.0, "Co65": 0.81}, "homo_lumo_gap_eV": {"r²SCAN+rVV10": 0.87}}, {"state": "the adsorbed complex", "is": "a minimum off the path, which may lie at another site", "lengths_Å": {"Co65–C66": 2.14, "Co65–C67": 2.12, "Co65–C68": 2.18, "Co65–C69": 2.21, "Co65–C70": 2.18, "C76–Ta62": 2.11, "C78–Ta50": 2.16}, "bonded_neighbours_Å": {"Ta50": "C78 2.16, C79 2.37, C77 2.46, Co65 2.62, 10 Ta at 2.87 to 3.38", "Ta62": "C76 2.11, C77 2.37, C80 2.41, 10 Ta at 2.78 to 3.37", "Co65": "C67 2.12, C66 2.14, C70 2.18, C68 2.18, C78 2.20, C69 2.21, Ta54 2.58, Ta50 2.62, Ta49 2.62", "C66": "H71 1.08, C70 1.41, C67 1.44, Co65 2.14", "C67": "H72 1.10, C68 1.44, C66 1.44, Co65 2.12, Ta53 2.68", "C68": "H73 1.08, C69 1.40, C67 1.44, Co65 2.18", "C69": "H74 1.08, C68 1.40, C70 1.43, Co65 2.21", "C70": "H75 1.08, C66 1.41, C69 1.43, Co65 2.18", "C76": "H81 1.08, C77 1.50, C80 1.51, Ta62 2.11", "C78": "H83 1.08, C79 1.55, C77 1.55, Ta50 2.16, Co65 2.20"}, "bader_charges_e": {"Ta50": 0.75, "Ta62": 0.49, "Co65": -0.02, "C66": -0.12, "C67": -0.25, "C68": -0.12, "C69": -0.1, "C70": -0.1, "C76": -0.29, "C78": -0.36, "sum over the atoms from the gas": -2.46}, "moments_muB": {"cell": 0.83, "Ta50": 0.05, "Ta62": -0.02, "Co65": 1.01, "C66": 0.0, "C67": 0.0, "C68": 0.0, "C69": 0.01, "C70": 0.01, "C76": -0.02, "C78": -0.03}, "work_function_eV": 3.71, "dipole_e_Å": 0.88, "other_bonds_since_the_reactants": "Ta49–Co65, Ta50–C77, Ta50–C78, Ta50–C79, Ta51–C79, Ta51–C80, Ta53–C67, Ta53–H72 and 6 more formed, and Co65–C76, Co65–C77, Co65–C79 and Co65–C80 parted"}, {"state": "the surface after the step", "is": "a minimum", "energy_eV": -5.35, "lengths_Å": {"Co65–C66": 4.19, "Co65–C67": 4.83, "Co65–C68": 5.92, "Co65–C69": 6.65, "Co65–C70": 5.57, "Co65–Ta50": 2.76, "C66–Ta50": 2.54}, "stiff_vibrations_per_cm": [2847, 2966, 3036, 3147, 3151], "bonded_neighbours_Å": {"Ta50": "C66 2.54, Co65 2.76, 10 Ta at 2.83 to 3.43", "Co65": "C76 2.09, C77 2.12, C80 2.12, C78 2.13, C79 2.13, Ta51 2.40, Ta62 2.40, Ta50 2.76, Ta63 2.81", "C66": "H71 1.10, C67 1.52, C70 1.56, Ta49 2.39, Ta54 2.50, Ta50 2.54", "C67": "H72 1.08, C66 1.52, C68 1.53, Ta49 2.10", "C68": "H73 1.11, C69 1.51, C67 1.53, Ta49 2.37, Ta53 2.51, Ta52 2.54", "C69": "H74 1.08, C70 1.48, C68 1.51, Ta53 2.14", "C70": "H75 1.09, C69 1.48, C66 1.56, Ta54 2.28, Ta53 2.43"}, "bader_charges_e": {"Ta50": 0.39, "Co65": -0.48, "C66": -0.52, "C67": -0.32, "C68": -0.46, "C69": -0.29, "C70": -0.43, "sum over the atoms from the gas": -2.73}, "work_function_eV": 3.96, "dipole_e_Å": 0.71, "other_bonds_since_the_reactants": "Ta49–C66, Ta49–C67, Ta49–C68, Ta51–Co65, Ta52–C68, Ta53–C68, Ta53–C69, Ta53–C70 and 4 more formed"}]}, "structures": {"about": "Positions in Å of the reacting groups and the atoms that hold them, with the vacuum along +z. The slab is periodic in its plane, so two bonded atoms may be printed a cell apart. The minima and saddles are r²SCAN+rVV10's.", "the surface before the step": "Ta49 3.80 5.38 12.88; Ta50 2.85 8.07 12.89; Ta51 1.90 10.76 12.88; Ta52 0.95 13.45 12.89; Ta53 6.66 5.38 12.89; Ta54 5.71 8.07 12.88; Ta62 0.00 8.07 12.88; Ta63 -0.95 10.76 12.89", "the surface after the step": "Ta49 3.75 5.48 12.88; Ta50 2.83 8.18 13.04; Ta51 1.92 10.85 12.92; Ta52 0.96 13.58 12.93; Ta53 6.67 5.38 13.09; Ta54 5.69 8.07 13.01; Ta62 -0.04 8.05 12.90; Ta63 -0.94 10.76 12.96; Co65 0.93 9.44 14.59; C66 4.28 6.92 14.71; C67 3.74 5.52 14.98; C68 4.94 4.60 14.74; C69 6.16 5.37 15.17; C70 5.82 6.79 14.88; H71 3.75 7.68 15.31; H72 3.09 5.35 15.83; H73 4.83 3.58 15.16; H74 6.72 5.08 16.05; H75 6.35 7.54 15.48; C76 -0.21 10.19 16.18; C77 -0.17 8.76 16.27; C78 1.18 8.38 16.42; C79 1.98 9.56 16.45; C80 1.12 10.68 16.31; H81 -1.10 10.79 16.07; H82 -1.03 8.10 16.22; H83 1.54 7.36 16.52; H84 3.05 9.60 16.57; H85 1.42 11.71 16.30"}, "run_times": ["search for the step's paths with the learned potential PET-MAD and D3(BJ), 2 runs (85 atoms): 4,300 to 9,676 s each on 16 vCPUs (AMD EPYC).", "first guesses at the step's saddles with the learned potential PET-MAD and D3(BJ), 2 runs (85 atoms): 224 to 228 s each on 16 vCPUs (AMD EPYC, Intel Xeon).", "searches for saddles and their ends with a learned potential, and not DFT, 6 runs (85 atoms): 8 to 737 s each on one shared H100.", "turning groups about their bonds, with no energies, 2 runs: 3 to 4 s each on 4 vCPUs (AMD EPYC, Intel Xeon).", "relaxations with a learned potential, and not DFT, 3 runs (85 atoms): 15 to 78 s each on one shared H100.", "checks of the proposed structures with the learned potential PET-MAD and D3(BJ), 2 runs (85 atoms): 119 to 122 s each on 8 vCPUs (AMD EPYC, Intel Xeon).", "r²SCAN+rVV10 relaxation in our DFT code, with the learned potential PET-MAD choosing the steps (64 atoms): 187 s on 16 vCPUs (AMD EPYC).", "r²SCAN+rVV10 single point in our DFT code, with a search for lower electronic states (64 atoms): 1,110 s on 16 vCPUs (AMD EPYC).", "r²SCAN+rVV10 relaxation of a molecule in our DFT code, with the learned potential PET-MAD choosing the steps (21 atoms): 68 s on 16 vCPUs (AMD EPYC).", "r²SCAN+rVV10 single point of a molecule in our DFT code, with a search for lower electronic states (21 atoms): 27 s on 16 vCPUs (AMD EPYC).", "r²SCAN+rVV10 search for saddles and their ends in our DFT code, with the learned potential PET-MAD choosing the steps, 2 runs (85 atoms): 54,032 to 54,213 s each on 32 vCPUs (AMD EPYC, Intel Xeon 6975P-C).", "r²SCAN+rVV10 relaxation in our DFT code, with the learned potential PET-MAD choosing the steps, 6 runs (85 atoms): 826 to 3,052 s each on 32 vCPUs (AMD EPYC, Intel Xeon).", "r²SCAN+rVV10 single point in our DFT code, with a search for lower electronic states, 6 runs (85 atoms): 582 to 4,266 s each on 32 vCPUs (AMD EPYC, Intel Xeon).", "search for the lowest product with the learned potential PET-MAD and D3(BJ) (85 atoms): 298 s on 16 vCPUs (Intel Xeon).", "rev-vdW-DF2 single point of a molecule in our DFT code, with a search for lower electronic states (21 atoms): 26 s on 16 vCPUs (AMD EPYC).", "RPBE single point of a molecule in our DFT code, with a search for lower electronic states (21 atoms): 19 s on 16 vCPUs (AMD EPYC).", "rev-vdW-DF2 single point in our DFT code, with a search for lower electronic states, 2 runs (64 to 85 atoms): 635 to 1,437 s each on 16 vCPUs (AMD EPYC).", "RPBE single point in our DFT code, with a search for lower electronic states, 2 runs (64 to 85 atoms): 568 to 1,653 s each on 16 vCPUs (AMD EPYC, Intel Xeon).", "r²SCAN+rVV10 force constants by finite differences in our DFT code, 3 runs (21 to 85 atoms): 427 to 5,824 s each on 16 vCPUs (AMD EPYC, Intel Xeon).", "rev-vdW-DF2 single point in our DFT code, with a search for lower electronic states (85 atoms): 660 s on 32 vCPUs (AMD EPYC 9755).", "RPBE single point in our DFT code, with a search for lower electronic states (85 atoms): 682 s on 32 vCPUs (AMD EPYC).", "r²SCAN+rVV10 force constants by finite differences in our DFT code (85 atoms): 10,328 s on 32 vCPUs (AMD EPYC 9755)."]}